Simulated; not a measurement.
{"title": "GeH₄(g) → GeH₃* + H*, at the two atoms of one dimer (bare Ge and bare Ge) on Ge₀.₈₇₅Sn₀.₁₂₅(001)-2×1, strained to the lattice of Ge (−1.9%)", "sort": "dissociative adsorption", "process": "epitaxy on Ge₀.₈₇₅Sn₀.₁₂₅ from the vapour, or its doping, pretreatment or contamination", "equation": "GeH₄(g) → GeH₃* + H*", "surface": "Ge₀.₈₇₅Sn₀.₁₂₅(001)-2×1, strained to the lattice of Ge (−1.9%): rows of dimers, eight to a cell. It is clean. The site is the two atoms of one dimer (Ge and Ge), which are bare. In the equation, * marks a group on the surface.", "molecules": ["germane"], "series": [{"series": "dissociative adsorption, as the crystal changes (reaction: GeH₄(g) → GeH₃* + H*; face: (001)-2×1; cover of the other sites: none; strain: that of growth on Ge; at the two atoms of one dimer (bare Ge and bare Ge))", "what_changes": "the crystal", "here": "Ge₀.₈₇₅Sn₀.₁₂₅"}, {"series": "dissociative adsorption, as the reaction changes (crystal: Ge₀.₈₇₅Sn₀.₁₂₅; face: (001)-2×1; cover of the other sites: none; strain: that of growth on Ge; at the two atoms of one dimer (bare Ge and bare Ge))", "what_changes": "the reaction", "here": "GeH₄(g) → GeH₃* + H*"}], "method": {"slab": "The slab has 7 atomic layers, and was built, before its strain, at the weighted mean of the r²SCAN+rVV10 lattice constants of Ge and Sn. Its atoms are in one fixed random arrangement, apart from the site's, and other arrangements would give other values. Its lowest two layers are held, as is the underside's ending of H. The top's reconstruction and cover were chosen, and weren't tested against others. For this record DFT relaxed all but the 64 held atoms of the slab's 144 (Sn₁₃Ge₉₉H₃₂), in a periodic cell of 16.00 by 16.00 Å at 90° (2.56 nm²) that is 27.5 Å high.", "dft": "Plane-wave PAW DFT in our DFT code, with a cutoff of 510 eV (around which the plane waves fade out), the single k-point (0.25, 0.25), Gaussian smearing of 0.02 eV and a dipole correction. Each gas is one molecule in a box, at the same cutoff. Structures were converged on r²SCAN+rVV10's own forces, to 0.03 eV/Å unless a doubt says otherwise, by our optimiser, in which a learned potential only chooses the next point. Each energy is then a single point with a search for lower electronic states, magnetic ones included. The values in HSE06-D3(BJ), rev-vdW-DF2 and RPBE are such single points on r²SCAN+rVV10's structures, and not those methods' own minima or saddles. RPBE has no dispersion term, so can put a state that dispersion binds, as it does a large adsorbed molecule, far too high.", "search": "Paths were searched with the potential PET-MAD (PET-MAD-S 1.6, learned from r²SCAN without spin), with D3(BJ) added. From 2 choices of reacting atoms it relaxed 213 poses with the bonds half made, tried to climb from 20 of them to saddles, and drove the bonds from 36 other starts, and found 27 paths, repeats included. Some of those tries were on this slab with its other bare atoms of group IV capped by H, since the potential can let them catch the fragments. A saddle from there was only a first guess on the bare slab. 2 of the lowest paths were then tried in DFT. The record gives one that runs downhill from the gas if there is one, and otherwise the lowest, preferring those without side reactions. Each saddle has a negative curvature in DFT, and was followed down on both sides. A lower path, or another reaction altogether, may exist. Any barrier between the gas and the path's start wasn't searched for in DFT.", "zero_point_terms": "They are harmonic, from the vibrations of 11 atoms at and around the reacting bonds, with all the others held. Each is for r²SCAN+rVV10's own states, and needn't suit a method whose value is between others.", "warnings": "The optimiser's points go through the program's interface for dynamics, which can warn of a trajectory's energy whenever the search jumps to an unrelated structure. A real change of electronic state at a given structure shows against its single point, and is then listed as a doubt."}, "known_errors": ["This sort of step missed our check against measurements. Against 3 measured activation energies of hydrides' and HCl's sticking on Si(001) and Ge(001), with zero-point terms added and the lowest of our mechanisms for each, r²SCAN+rVV10 was off by 0.33 eV on average (98% of their mean size), and too low in each. On the same structures the error was 0.26 eV (77%) in HSE06-D3(BJ), 0.21 eV (62%) in rev-vdW-DF2, 0.19 eV (57%) in RPBE. An apparent activation energy of sticking is only a rough measure of the saddle's energy from the gas.", "In 94 random steps of this kind, a second search with two to four times the tries found a path more than 0.1 eV lower, or one with no barrier, in 6, where barriers averaged 1.0 eV. Six slower ones hadn't ended, and neither search can find a mechanism that wasn't among its routes.", "On our structures, mostly of non-metals, VASP's single points repeated 133 of r²SCAN+rVV10's barriers to 0.008 eV on average (1% of their mean size), and 159 reaction energies to 0.012 eV (1%). A finer k-mesh moved such values by under 0.01 eV on average (under 1%), and by 0.17 eV at most.", "Energies are electronic ones, extrapolated to no smearing, with no zero-point, thermal or entropy terms and no spin–orbit coupling. They hold for this slab and coverage, and the slab's size wasn't varied for this case."], "reacting_bonds": {"site_and_mechanism": "GeH₃ goes to a surface Ge atom and H to the other", "bonds_to_form": ["Ge145–Ge12", "H146–Ge11"], "bonds_to_break": ["Ge145–H146"]}, "outcome": "One saddle was found on the path.", "values": [{"quantity": "barrier", "definition": "The energy of the saddle less that of the adsorbed complex. The path itself starts 0.04 eV above the latter, and no barrier between those two was calculated.", "eV": {"r²SCAN+rVV10": 0.61, "HSE06-D3(BJ)": 0.71, "rev-vdW-DF2": 0.69, "RPBE": 0.63}, "agreement": "The slab's 3 methods with dispersion span 0.10 eV, or 16% of r²SCAN+rVV10's value.", "zero_point_term_to_add_eV": {"r²SCAN+rVV10": -0.05}}, {"quantity": "saddle's energy from the gas", "definition": "The energy of the saddle less that of the reactants apart. It's negative where the saddle lies below the gas's level.", "eV": {"r²SCAN+rVV10": 0.23, "HSE06-D3(BJ)": 0.23, "rev-vdW-DF2": 0.39, "RPBE": 0.78}, "agreement": "The slab's 3 methods with dispersion agree on the sign, and span 0.16 eV, or 70% of r²SCAN+rVV10's value. RPBE, without dispersion, has the same sign as r²SCAN+rVV10.", "zero_point_term_to_add_eV": {"r²SCAN+rVV10": -0.03}}, {"quantity": "reverse barrier", "definition": "The energy of the saddle less that of the path's end.", "eV": {"r²SCAN+rVV10": 1.87, "HSE06-D3(BJ)": 1.93, "rev-vdW-DF2": 1.66, "RPBE": 1.7}, "agreement": "The slab's 3 methods with dispersion span 0.27 eV, or 14% of r²SCAN+rVV10's value.", "zero_point_term_to_add_eV": {"r²SCAN+rVV10": -0.06}}, {"quantity": "largest rise", "definition": "Each method's own largest rise from one state to a later one, between the reactants and the products, among the states that it calculated. In r²SCAN+rVV10 it's from the adsorbed complex to the saddle.", "eV": {"r²SCAN+rVV10": 0.61, "HSE06-D3(BJ)": 0.71, "rev-vdW-DF2": 0.69, "RPBE": 0.78}, "agreement": "The slab's 3 methods with dispersion span 0.10 eV, or 16% of r²SCAN+rVV10's value.", "zero_point_term_to_add_eV": {"r²SCAN+rVV10": -0.05}}, {"quantity": "adsorption energy", "definition": "The energy of the adsorbed complex less that of the reactants apart. It's negative where the gas binds, before it reacts. Only places near the reacting sites were searched.", "eV": {"r²SCAN+rVV10": -0.39, "HSE06-D3(BJ)": -0.49, "rev-vdW-DF2": -0.3, "RPBE": 0.15}, "agreement": "The slab's 3 methods with dispersion agree on the sign, and span 0.19 eV, or 49% of r²SCAN+rVV10's value. RPBE, without dispersion, has the opposite sign to r²SCAN+rVV10.", "zero_point_term_to_add_eV": {"r²SCAN+rVV10": 0.02}}, {"quantity": "reaction energy", "definition": "The energy of the path's end less that of the reactants apart. It's negative where the step releases energy. The product is the minimum in which this path ends, and may not be the lowest.", "eV": {"r²SCAN+rVV10": -1.65, "HSE06-D3(BJ)": -1.7, "rev-vdW-DF2": -1.27, "RPBE": -0.92}, "agreement": "The slab's 3 methods with dispersion agree on the sign, and span 0.43 eV, or 26% of r²SCAN+rVV10's value. RPBE, without dispersion, has the same sign as r²SCAN+rVV10.", "zero_point_term_to_add_eV": {"r²SCAN+rVV10": 0.03}}], "rate_constants": {"about": "log₁₀ of rates in s⁻¹ over one saddle at one site, by harmonic transition-state theory. Each takes its method's energies, and r²SCAN+rVV10's quantum vibrations of the atoms that the zero-point terms cover, with those under 50 cm⁻¹ raised to that. The spread is that of the methods with dispersion. It isn't the whole error, since tunnelling, other paths, anharmonic motion and the other atoms' entropy are left out. None is given where a barrier is too low for the theory, or from a molecule that the method binds by under 3kT. They haven't been checked against measurements, and aren't rates of growth or etching.", "tables": [{"of": "From the gas over the saddle. It's for a free site and an ideal gas at 1 Torr, and holds while adsorbed molecules mostly desorb again. None is given where they would mostly fill the site.", "rates": [{"celsius": 300, "log10_per_second": {"r²SCAN+rVV10": 0.8, "HSE06-D3(BJ)": 0.8, "rev-vdW-DF2": -0.7, "RPBE": -4.1}, "spread_in_decades": 1.5}, {"celsius": 400, "log10_per_second": {"r²SCAN+rVV10": 1.1, "HSE06-D3(BJ)": 1.1, "rev-vdW-DF2": -0.1, "RPBE": -3.0}, "spread_in_decades": 1.2}, {"celsius": 500, "log10_per_second": {"r²SCAN+rVV10": 1.4, "HSE06-D3(BJ)": 1.4, "rev-vdW-DF2": 0.4, "RPBE": -2.2}, "spread_in_decades": 1.0}]}, {"of": "From the adsorbed complex over the saddle. The molecule can desorb instead, so this doesn't rank gases by how readily they react.", "rates": [{"celsius": 300, "log10_per_second": {"r²SCAN+rVV10": 7.2, "HSE06-D3(BJ)": 6.4, "rev-vdW-DF2": 6.6, "RPBE": null}, "spread_in_decades": 0.8}, {"celsius": 400, "log10_per_second": {"r²SCAN+rVV10": 8.0, "HSE06-D3(BJ)": 7.3, "rev-vdW-DF2": 7.4, "RPBE": null}, "spread_in_decades": 0.7}, {"celsius": 500, "log10_per_second": {"r²SCAN+rVV10": 8.6, "HSE06-D3(BJ)": 7.9, "rev-vdW-DF2": 8.1, "RPBE": null}, "spread_in_decades": 0.7}]}, {"of": "Backwards from the path's end over the saddle.", "rates": [{"celsius": 300, "log10_per_second": {"r²SCAN+rVV10": -3.0, "HSE06-D3(BJ)": -3.5, "rev-vdW-DF2": -1.2, "RPBE": -1.5}, "spread_in_decades": 2.3}, {"celsius": 400, "log10_per_second": {"r²SCAN+rVV10": -0.6, "HSE06-D3(BJ)": -1.0, "rev-vdW-DF2": 1.0, "RPBE": 0.7}, "spread_in_decades": 2.0}, {"celsius": 500, "log10_per_second": {"r²SCAN+rVV10": 1.2, "HSE06-D3(BJ)": 0.8, "rev-vdW-DF2": 2.5, "RPBE": 2.3}, "spread_in_decades": 1.7}]}]}, "states": {"about": "All of these are r²SCAN+rVV10's, unless a key names another method. An atom's number is its place in the cell, and a bonded neighbour is any atom within about 1.3 times the sum of the covalent radii, which at a saddle can be a mere contact. Energies count from the surface before the step, with any arriving gas far away. An imaginary wavenumber is from DFT's curvature along a direction that the optimiser's model gave, so its size is a lower limit. Stiff vibrations are the harmonic ones above 1300 cm⁻¹, of the atoms around the reacting bonds alone. Bader's charges are left out where their basins were doubtful, and on a slab with covalent bonds between like atoms, where their signs can mislead. Löwdin's are on another scale, and are too positive by the electrons that their orbitals miss, as their mean shows. A slab's gap and edges are those of the whole thin slab at its k-points, surface states and underside included, so they aren't the material's own. Those points omit Γ, so they can overstate even the slab's gap, and serve only to compare states. Where a molecule has no bound empty level, its LUMO is a state of its box. The dipole is the whole cell's, and is positive where its positive end is on top.", "in_order": [{"state": "the surface before the step", "is": "a minimum", "bonded_neighbours_Å": {"Ge11": "Ge27 2.41, Ge12 2.51, Sn23 2.60", "Ge12": "Ge11 2.51, Ge24 2.52, Ge28 2.54"}, "loewdin_charges_e": {"Ge11": 0.14, "Ge12": -0.07, "mean of all atoms": 0.03}, "gap_eV": {"r²SCAN+rVV10": 0.67, "HSE06-D3(BJ)": 1.02}, "band_edges_from_the_vacuum_eV": {"r²SCAN+rVV10": {"highest_filled": -5.02, "lowest_empty": -4.35}, "HSE06-D3(BJ)": {"highest_filled": -5.11, "lowest_empty": -4.09}}, "dipole_e_Å": 0.01}, {"state": "the arriving gas", "is": "a molecule of GeH₄", "lengths_Å": {"Ge145–H146": 1.52}, "stiff_vibrations_per_cm": [2165, 2175, 2176, 2176], "bonded_neighbours_Å": {"Ge145": "H146 1.52, H149 1.52, H148 1.52, H147 1.52", "H146": "Ge145 1.52"}, "loewdin_charges_e": {"Ge145": 0.39, "H146": -0.04, "mean of all atoms": 0.04}, "homo_lumo_gap_eV": {"r²SCAN+rVV10": 8.5, "HSE06-D3(BJ)": 8.66}}, {"state": "the adsorbed complex", "is": "a minimum off the path, the lowest that was found with the gas whole, which may lie at another site", "energy_eV": -0.39, "lengths_Å": {"Ge145–H146": 1.58, "H146–Ge11": 1.97, "Ge145–Ge11": 3.24}, "stiff_vibrations_per_cm": [1790, 2157, 2186, 2196], "bonded_neighbours_Å": {"Ge11": "Ge27 2.43, Ge12 2.55, Sn23 2.62", "Ge145": "H147 1.52, H148 1.52, H149 1.52, H146 1.58", "H146": "Ge145 1.58"}, "loewdin_charges_e": {"Ge11": 0.12, "Ge145": 0.47, "H146": -0.05, "mean of all atoms": 0.03}, "gap_eV": {"r²SCAN+rVV10": 0.66, "HSE06-D3(BJ)": 1.01}, "dipole_e_Å": 0.26}, {"state": "the path's start", "is": "a minimum", "energy_eV": -0.34, "lengths_Å": {"Ge145–Ge12": 3.92, "H146–Ge11": 1.96, "Ge145–H146": 1.58}}, {"state": "the saddle", "is": "a saddle", "energy_eV": 0.23, "lengths_Å": {"Ge145–Ge12": 2.87, "H146–Ge11": 1.65, "Ge145–H146": 1.88}, "angles_deg": {"H146–Ge145–Ge12": 76, "Ge145–H146–Ge11": 122}, "imaginary_wavenumber_per_cm": 354, "stiff_vibrations_per_cm": [1585, 2073, 2097, 2160], "bonded_neighbours_Å": {"Ge11": "H146 1.65, Ge27 2.42, Ge12 2.52, Sn23 2.63", "Ge12": "Ge28 2.49, Ge24 2.50, Ge11 2.52, Ge145 2.87", "Ge145": "H147 1.52, H148 1.53, H149 1.54, H146 1.88, Ge12 2.87", "H146": "Ge11 1.65, Ge145 1.88"}, "loewdin_charges_e": {"Ge11": 0.05, "Ge12": -0.12, "Ge145": 0.45, "H146": -0.04, "mean of all atoms": 0.03}, "gap_eV": {"r²SCAN+rVV10": 0.67, "HSE06-D3(BJ)": 1.03}, "dipole_e_Å": 0.22}, {"state": "the path's end", "is": "a minimum", "energy_eV": -1.65, "lengths_Å": {"Ge145–Ge12": 2.42, "H146–Ge11": 1.54, "Ge145–H146": 4.16}, "stiff_vibrations_per_cm": [2045, 2104, 2127, 2137], "bonded_neighbours_Å": {"Ge11": "H146 1.54, Ge27 2.43, Ge12 2.49, Sn23 2.62", "Ge12": "Ge145 2.42, Ge24 2.46, Ge28 2.47, Ge11 2.49", "Ge145": "H147 1.53, H149 1.53, H148 1.53, Ge12 2.42", "H146": "Ge11 1.54"}, "loewdin_charges_e": {"Ge11": 0.03, "Ge12": 0.03, "Ge145": 0.29, "H146": -0.01, "mean of all atoms": 0.03}, "gap_eV": {"r²SCAN+rVV10": 0.67, "HSE06-D3(BJ)": 1.02}, "dipole_e_Å": 0.06}]}, "structures": {"about": "Positions in Å of the reacting groups and the atoms that hold them, with the vacuum along +z. The slab is periodic in its plane, so two bonded atoms may be printed a cell apart. The minima and saddles are r²SCAN+rVV10's.", "the path's start": "Ge11 9.06 8.20 15.53; Ge12 11.51 8.12 16.23; Sn23 8.02 5.95 14.67; Ge24 11.87 6.12 14.73; Ge27 8.28 10.25 14.49; Ge28 12.00 9.93 14.52; Ge145 8.54 8.69 18.73; H146 8.12 8.49 17.22; H147 9.12 7.37 19.18; H148 9.56 9.81 18.77; H149 7.25 9.05 19.45", "the saddle": "Ge11 8.93 8.21 15.61; Ge12 11.42 8.11 16.04; Sn23 8.03 5.93 14.66; Ge24 11.88 6.05 14.70; Ge27 8.27 10.25 14.48; Ge28 12.00 9.97 14.49; Ge145 10.01 8.82 18.44; H146 8.64 8.39 17.23; H147 10.50 7.55 19.12; H148 10.98 10.00 18.43; H149 8.75 9.32 19.18", "the path's end": "Ge11 8.82 8.26 15.86; Ge12 11.31 8.11 15.81; Sn23 8.07 6.03 14.69; Ge24 11.87 6.02 14.64; Ge27 8.30 10.22 14.53; Ge28 11.99 10.04 14.44; Ge145 12.51 8.22 17.90; H146 8.39 8.41 17.33; H147 11.96 7.20 18.90; H148 13.98 7.89 17.64; H149 12.42 9.62 18.50"}, "run_times": ["relaxations with the learned potential PET-MAD and D3(BJ) (144 atoms): 93 s on 8 vCPUs (AMD EPYC).", "r²SCAN+rVV10 relaxation in our DFT code, with the learned potential PET-MAD choosing the steps, 5 runs (144 to 149 atoms): 193 to 292 s each on 16 vCPUs (AMD EPYC, Intel Xeon).", "r²SCAN+rVV10 single point in our DFT code, with a search for lower electronic states, 8 runs (144 to 149 atoms): 258 to 408 s each on 16 vCPUs (AMD EPYC).", "search for the step's paths with the learned potential PET-MAD and D3(BJ), 2 runs (149 to 163 atoms): 2,804 to 6,172 s each on 16 vCPUs (AMD EPYC).", "r²SCAN+rVV10 relaxation of a molecule in our DFT code, with the learned potential PET-MAD choosing the steps (5 atoms): 18 s on 8 vCPUs (AMD EPYC).", "r²SCAN+rVV10 single point of a molecule in our DFT code, with a search for lower electronic states (5 atoms): 19 s on 8 vCPUs (AMD EPYC).", "r²SCAN+rVV10 search for saddles and their ends in our DFT code, with the learned potential PET-MAD choosing the steps (149 atoms): 2,371 s on 16 vCPUs (AMD EPYC).", "rev-vdW-DF2 single point of a molecule in our DFT code, with a search for lower electronic states (5 atoms): 11 s on 8 vCPUs (AMD EPYC).", "RPBE single point of a molecule in our DFT code, with a search for lower electronic states (5 atoms): 6 s on 8 vCPUs (AMD EPYC).", "HSE06-D3(BJ) single point of a molecule in our DFT code, with a search for lower electronic states (5 atoms): 16 s on 8 vCPUs (AMD EPYC).", "rev-vdW-DF2 single point in our DFT code, with a search for lower electronic states (144 atoms): 184 s on 16 vCPUs (AMD EPYC).", "RPBE single point in our DFT code, with a search for lower electronic states (144 atoms): 224 s on 16 vCPUs (AMD EPYC).", "HSE06-D3(BJ) single point in our DFT code, with a search for lower electronic states (144 atoms): 37 s on one H200.", "rev-vdW-DF2 single points on 3 structures in our DFT code, with a search for lower electronic states (149 atoms): 596 s on 16 vCPUs (AMD EPYC).", "RPBE single points on 3 structures in our DFT code, with a search for lower electronic states (149 atoms): 410 s on 16 vCPUs (AMD EPYC).", "HSE06-D3(BJ) single points on 3 structures in our DFT code, with a search for lower electronic states (149 atoms): 106 s on one H200.", "r²SCAN+rVV10 force constants by finite differences in our DFT code, 4 runs (144 to 149 atoms): 1,141 to 3,926 s each on 16 vCPUs (AMD EPYC, Intel Xeon).", "r²SCAN+rVV10 force constants by finite differences in our DFT code (5 atoms): 53 s on 8 vCPUs (AMD EPYC)."]}